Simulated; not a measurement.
{"formula": "ZrRhIrSn", "space_group": "F-43m", "property": "plasma frequency and Fermi velocity", "method": {"name": "r²SCAN", "program": "The DFT code and BoltzTraP2 26.3.1", "known_error": "In our tests on 28 metals, its plasma frequencies missed the measured ones by 13% in the median and were mostly too high, most of all in the magnets Fe and FeSn, at 1.7 and 2.6 times the measured."}, "notes": ["BoltzTraP2 interpolated the bands from 396 irreducible k-points. The sums over the Fermi surface are at 300 K, without spin–orbit coupling, averaged over magnetic domains. The plasma frequency is Drude's, unscreened. All electrons are taken to have one mean free path λ, which isn't calculated. Correlations that make electrons heavier are left out.", "These are the figures of the magnetic order that is given, and can change much with that order.", "The remaining notes are on the crystal's structure and ground state.", "The magnetic orders were compared without spin–orbit coupling, which is strong on Rh, and can change which is lowest."], "caution": "The crystal's structure or ground state is in some doubt; see the notes after the results.", "values": {"plasma_frequency_eV": 1.51, "rms_fermi_velocity_1e5_m_per_s": 2.13, "resistivity_times_mean_free_path_1e-16_ohm_m2": 58.4}, "structure": {"cell": {"a": 6.509}, "sites": [["Zr", "4a", 0, 0, 0], ["Rh", "4c", 0.25, 0.25, 0.25], ["Ir", "4d", 0.75, 0.75, 0.75], ["Sn", "4b", 0.5, 0.5, 0.5]], "relaxed_in": "r²SCAN", "starting_structure": "a calculated one from the Alexandria database"}, "ground_state": {"method": "r²SCAN", "program": "dft", "energy_above_hull_meV_per_atom": 106, "magnetic_order": "antiferromagnetic"}, "notes_on_the_results": {"notes": ["On their own k-mesh, these sums have 0.33 states per eV and atom at the Fermi level.", "The remaining notes are on the crystal's structure and ground state.", "DFT often gives a metal weak moments that the real one lacks, so this one's may not be real.", "Spin–orbit coupling takes the ground state's density of states at the Fermi level from 0.32 to 0.21 per eV per atom."]}, "run_times": {"this_property": ["r²SCAN single point with band energies, 5 runs (8 atoms, 1,728 k-points, spin-polarised): from 43 s (bands at 58 k-points) to 97 s (bands at 320 k-points) on 16 vCPUs (Intel Xeon), summing to 5.6 min.", "BoltzTraP2, band interpolation and Boltzmann transport, 3 runs (8 atoms): from 5 s (10 bands, 58 irreducible k-points) to 8 s (12 bands, 396 irreducible k-points) on 4 vCPUs (AMD EPYC), summing to 18 s.", "Together these used 91 vCPU-minutes."]}}